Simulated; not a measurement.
{"formula": "LaNiZn", "space_group": "P-62m", "property": "electric field gradients and quadrupole couplings", "method": {"name": "r²SCAN", "program": "our DFT code", "known_error": "In our tests on 74 crystals, 83 quadrupole couplings of various elements lay typically 10% from the measured ones, and within 25% four times in five, though small ones can be far off."}, "notes": ["The gradients are for atoms at rest. Vzz is the tensor's principal value of largest size. A coupling is the size of eQVzz/h, for the isotope's tabulated quadrupole moment Q (Stone, IAEA, INDC(NDS)-0833, 2021). A site's number counts its element's sites in the structure's order."], "caution": "Some of these results are doubtful; see the notes after them.", "structure": {"cell": {"a": 7.244, "c": 3.907}, "sites": [["La", "3f", 0.4188, 0, 0], ["Ni", "1a", 0, 0, 0], ["Ni", "2d", "1/3", "2/3", 0.5], ["Zn", "3g", 0.7771, 0, 0.5]], "relaxed_in": "r²SCAN", "starting_structure": "a calculated one from the Materials Project"}, "values": {"sites": {"La": {"Vzz_1e21_V_per_m2": 7.98, "asymmetry": 0.4, "Vzz_axis": "at right angles to c", "isotope": "139La", "quadrupole_coupling_size_MHz": 39.8, "highest_NQR_line_MHz": 8.38}, "Ni1": {"Vzz_1e21_V_per_m2": 0.23, "asymmetry": 0.0, "isotope": "61Ni", "quadrupole_coupling_size_MHz": 0.902, "highest_NQR_line_MHz": 0.451}, "Ni2": {"Vzz_1e21_V_per_m2": 5.71, "asymmetry": 0.0, "isotope": "61Ni", "quadrupole_coupling_size_MHz": 22.4, "highest_NQR_line_MHz": 11.2}, "Zn": {"Vzz_1e21_V_per_m2": 2.39, "asymmetry": 0.39, "isotope": "67Zn", "quadrupole_coupling_size_MHz": 7.06, "highest_NQR_line_MHz": 2.06}}}, "ground_state": {"method": "r²SCAN", "program": "our DFT code", "energy_above_hull_meV_per_atom": 7, "magnetic_order": "none"}, "notes_on_the_results": {"notes": ["The gradient at Ni1 and Ni2 is less sure than the known error says. In our repeats of gradients over 0.3 × 10²¹ V/m² that passed our other checks, our DFT code's and VASP's sizes differed by over a quarter at 17 of 48 sites of Ni and 12 of 44 of Ir, against 4% of all others.", "At Ni1, Ni2 and Zn, a coarser mesh of k-points may change the gradient by up to a quarter, or by 0.04 × 10²¹ V/m² where it is small."]}, "run_times": {"this_property": ["Our DFT code, r²SCAN single point with electric field gradients (9 atoms, 3,024 k-points): 17 s on 16 vCPUs (AMD EPYC).", "Our DFT code, r²SCAN single point with electric field gradients (9 atoms, 1,296 k-points): 29 s on 4 vCPUs (AMD EPYC).", "Together these used 6.5 vCPU-minutes."]}}